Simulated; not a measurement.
{"formula": "Hf6MnGa2", "space_group": "P-62m", "property": "relaxed structure and formation energy", "method": {"name": "r²SCAN", "program": "dft", "known_error": "On magnetic metals in our tests, it missed measured formation enthalpies by 0.08 eV per atom and volumes by 2% on average. Its competing phases and elements may have used any of our builds. Put on one zero, their energies agreed within 0.13 meV per atom in nine of ten, but about one magnetic run in fifty ended in another state."}, "notes": ["A learned potential took the relaxation's first steps, and DFT finished it. No distortion of lower symmetry was looked for, except any that an order of spins or orbitals brings, so the crystal may be unstable against one.", "The values with spin–orbit coupling rest on a further run, with no atom moved and the spins started along c. All the others leave it out.", "The hull is built from a list of measured and predicted phases of these elements, in the same method. Most of those were relaxed by a learned potential and then loosely by DFT, which in a few left the potential's cell as it was.", "In our tests the cohesive energies of 22 transition metals missed by 0.4 eV per atom on average, and a compound carries its elements' errors in proportion.", "The states at the Fermi level are averaged over about 0.1 eV.", "A label such as Hf1 counts that element's sites, in the structure's order.", "The formation energy is relative to hcp Hf, antiferromagnetic δ-Mn (lower in r²SCAN than its usual form) and α-Ga.", "Our list of phases has no other structure of this formula, so none was compared.", "r²SCAN can give a metal moments that are too large, or that the real one lacks, and can choose the wrong order."], "caution": "Some of these results are doubtful; see the notes after them.", "values": {"formation_energy_eV_per_atom": -0.292, "energy_above_hull_meV_per_atom": 51, "cohesive_energy_eV_per_atom": 5.52, "band_gap_eV": 0.0, "states_at_fermi_level_per_eV_per_atom": 0.77, "unenhanced_sommerfeld_coefficient_mJ_per_K2_per_mol_of_atoms": 1.81, "density_g_per_cm3": 11.98, "volume_Å3_per_atom": 19.48, "magnetic_order": "antiferromagnetic", "kind_of_order_is_decided_in_this_method": false, "net_moment_μB_per_formula_unit": 0.0, "formation_energy_with_spin_orbit_eV_per_atom": -0.295, "band_gap_with_spin_orbit_eV": 0.0, "states_at_fermi_level_with_spin_orbit_per_eV_per_atom": 0.79, "dimensions_of_bonding": 3, "is_polar": false, "nearest_neighbours_Å": {"Hf–Mn": 2.62, "Hf–Ga": 2.9}, "neighbours": {"Hf1": "4 Ga at 2.92 Å, 1 Mn at 3.03 Å and 8 Hf (4 at 3.17, 2 at 3.18 and 2 at 3.43 Å)", "Hf2": "2 Mn at 2.62 Å (82° apart), 2 Ga at 2.90 Å and 10 Hf (4 at 3.17, 2 at 3.18 and 4 at 3.43 Å)", "Mn": "9 Hf (6 at 2.62 and 3 at 3.03 Å)", "Ga": "9 Hf (3 at 2.90 and 6 at 2.92 Å)"}, "shortest_distances_of_other_pairs_Å": {"Mn–Mn": 3.43, "Ga–Ga": 3.43}, "lowest_mixture_of_other_formulas": [{"formula": "Hf2Ga", "space_group": "I4/mcm", "share_of_atoms": 0.667, "formation_energy_eV_per_atom": -0.466, "structure_is_from": "the Materials Project"}, {"formula": "HfMn2", "space_group": "P6_3/mmc", "share_of_atoms": 0.167, "formation_energy_eV_per_atom": -0.192, "structure_is_from": "the Materials Project"}, {"formula": "Hf", "share_of_atoms": 0.167}], "energy_above_that_mixture_meV_per_atom": 51}, "structure": {"cell": {"a": 7.688, "c": 3.425}, "sites": [["Hf", "3f", 0.3935, 0, 0], ["Hf", "3g", 0.7421, 0, 0.5], ["Mn", "1a", 0, 0, 0], ["Ga", "2d", "1/3", "2/3", 0.5]], "relaxed_in": "r²SCAN", "before_relaxation": {"source": "a calculated one from the Alexandria database", "space_group": "P-62m", "cell": {"a": 7.773, "c": 3.333}, "sites": [["Hf", "3f", 0.3926, 0, 0], ["Hf", "3g", 0.7481, 0, 0.5], ["Mn", "1a", 0, 0, 0], ["Ga", "2d", "1/3", "2/3", 0.5]]}}, "notes_on_the_results": {"notes": ["The relaxed crystal is itself among the listed phases, one built by analogy with a form of Hf₆FeGa₂.", "The magnetic order is undecided, since the lowest states are too close to rank with confidence.", "Against the structure on which the magnetic orders were first compared, the lowest one's relaxation shifts atoms by up to 0.05 Å."]}, "run_times": {"relaxation_and_ground_state": ["The learned potential PET-OMat, first guess at the structure, which DFT may not use (9 atoms): 8 s on 4 vCPUs (AMD EPYC).", "r²SCAN single point, 12 runs (9 atoms): from 10 s (275 k-points, light settings) to 58 s (576 k-points, spin-polarised, light settings) on 4 vCPUs (AMD EPYC), summing to 7.5 min.", "r²SCAN single point, 11 runs (spin-polarised): from 24 s (18 atoms, 150 k-points, light settings) to 3.5 min (36 atoms, 144 k-points, light settings) on 16 vCPUs, summing to 13 min.", "r²SCAN relaxation, 2 runs (spin-polarised): 36 s (9 atoms, 275 k-points, 7 steps) and 1.9 min (18 atoms, 135 k-points, 5 steps) on 16 vCPUs (AMD EPYC).", "r²SCAN single point with band energies (18 atoms, 512 k-points, bands at 115 k-points, spin-polarised): 3.5 min on 16 vCPUs (AMD EPYC).", "r²SCAN single point with density of states (18 atoms, 75 k-points, 600-point k-mesh for the density of states, spin-polarised): 68 s on 16 vCPUs (AMD EPYC).", "r²SCAN+SOC single point with density of states (18 atoms, 75 k-points, 600-point k-mesh for the density of states): 3.4 min on 16 vCPUs (AMD EPYC).", "Together these used 6.6 vCPU-hours."]}}